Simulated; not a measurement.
{"formula": "LaTi0.875Sc0.125O3", "space_group": "Pnma", "property": "random alloy", "of": {"alloy": "LaTi1-xScxO3", "x": 0.125}, "method": {"name": "r²SCAN+U (U = 1.4 eV on Ti) on a special quasirandom cell of 80 atoms, at 0 K and without the entropy of mixing; the gap is HSE06's without spin–orbit coupling, from that cell's highest filled level to its lowest empty one", "program": "The DFT code, and icet 4.0 for the arrangement", "known_error": "In our tests on seven magnetic oxides of Ti or V, HSE06's gap was 0.9 to 2.2 eV wider than the measured one."}, "notes": ["The gap is that of one small arrangement, whose outermost levels may lie on a few atoms, so it can differ in a larger cell.", "In our tests two codes' mixing energies differed by up to 1.3 meV per atom, which here would be 0.06 eV in the interaction parameter.", "HSE06 can hold up the moments of an open d shell, and open a false gap in a compound that is really a metal, or make a real gap far too wide.", "r²SCAN+U can choose the wrong magnetic order for an end member, or give one to a crystal that really has none.", "The cell holds only 2 Sc atoms, so it is a rough stand-in for a random alloy.", "The distances are means over each shared site's 6 nearest atoms."], "caution": "Some of these results are doubtful; see the notes after them.", "values": {"band_gap_eV": 1.99, "mixing_energy_meV_per_atom": 1.6, "interaction_parameter_eV_per_shared_site": 0.072, "formation_energy_eV_per_atom": -3.618, "net_spin_moment_μB_per_atom": 0.0, "mean_sizes_of_spin_moments_in_atomic_spheres_μB": {"Ti": 0.65}, "density_g_per_cm3": 6.13, "volume_Å3_per_atom": 12.7, "volume_above_vegards_law_percent": 0.0, "mean_nearest_neighbour_distances_Å": {"Ti–O": 2.05, "Sc–O": 2.09}}, "structure": {"cell": {"a": 5.66, "b": 7.974, "c": 5.63}, "sites": [["La", "4c", 0.051, 0.25, 0.4916], [{"Ti": 0.875, "Sc": 0.125}, "4a", 0, 0, 0], ["O", "4c", 0.4876, 0.25, 0.5866], ["O", "8d", 0.2002, 0.5435, 0.7083]], "relaxed_in": "r²SCAN+U", "starting_structure": "one between the relaxed LaTiO3 and LaScO3, both begun in the structure of LaTiO3, which is a measured one from the Crystallography Open Database"}, "ground_state": {"method": "r²SCAN+U", "program": "dft", "energy_above_hull_meV_per_atom": 2}, "notes_on_the_results": {"notes": ["The cell's spins were started in the antiferromagnetic order that was found for LaTiO3, with its ions' orbitals filled as in the end members. No other start was tried, so a lower state may exist, and a real alloy's spins may be disordered. The mixing energy is taken from each end member's own lowest state, which for LaScO3 has no moments.", "The search for the arrangement kept half of the Sc atoms on the sites of each direction of spin, as a random alloy has them on average.", "A U can give moments to a compound with one d electron that really has none, as it does the metal SrVO₃, and VO₂, whose ions really pair. An end member here has similarly small moments, so the alloy's values may share that doubt.", "The structure is the supercell's average, in LaTiO3's symmetry, and the atoms lie up to 0.11 Å from its sites. A learned potential took the relaxation's first steps, and DFT finished it.", "The formation energy is relative to double hcp La, Ti's fitted energy, hcp Sc (ferromagnetic in r²SCAN, unlike the real metal; the moments lower that metal by about 40 meV per Sc atom) and O₂'s fitted energy."]}, "run_times": {"this_property": ["r²SCAN+U single point, 11 runs (20 atoms): from 8 s (72 k-points, light settings) to 18 s (90 k-points, spin-polarised, light settings) on 4 vCPUs (AMD EPYC), summing to 2.7 min.", "r²SCAN+U single point, 21 runs (spin-polarised): from 9 s (20 atoms, 72 k-points, light settings) to 19 min (80 atoms, 48 k-points) on 16 vCPUs, summing to 25 min.", "r²SCAN+U search for the lowest filling of the orbitals, 2 runs (20 atoms, 18 k-points, spin-polarised, light settings): 11 to 94 s each on 4 vCPUs (AMD EPYC).", "r²SCAN+U relaxation, 4 runs (spin-polarised): from 22 s (20 atoms, 36 k-points, 8 steps) to 9.8 min (80 atoms, 12 k-points, 7 steps) on 16 vCPUs, summing to 11 min.", "r²SCAN+U single point with band energies, 4 runs (spin-polarised): from 21 s (20 atoms, 150 k-points, bands at 43 k-points) to 22 min (80 atoms, 48 k-points, bands at 46 k-points) on 16 vCPUs, summing to 41 min.", "The learned potential PET-MAD, first guess at the structure, which DFT may not use (20 atoms): 11 s on 4 vCPUs (AMD EPYC).", "r²SCAN single point, 3 runs (20 atoms): from 16 s (36 k-points, spin-polarised) to 19 s (150 k-points) on 4 vCPUs (AMD EPYC), summing to 52 s.", "r²SCAN relaxation, 2 runs (20 atoms, 5 steps): 16 s (24 k-points) and 17 s (36 k-points) on 4 vCPUs (AMD EPYC).", "r²SCAN single point with band energies, 3 runs (20 atoms, 150 k-points): from 9 s (bands at 19 k-points) to 12 s (bands at 72 k-points) on 16 vCPUs (AMD EPYC), summing to 31 s.", "The learned potential PET-OMat, relaxations of the shaken end members, with the choice of their supercell (80 atoms): 33 s on 4 vCPUs (Intel Xeon).", "icet and the learned potential PET-OMat, search for a special quasirandom structure, and its relaxation to start DFT from, 2 runs (80 atoms): 33 s each on 4 vCPUs.", "HSE06 single point with band energies (80 atoms, 8 k-points, bands at 3 k-points, spin-polarised): 23 min on 32 vCPUs (Intel Xeon).", "Together these used 33 vCPU-hours.", "Its runs, timed or not, include those on its pure end members."]}}